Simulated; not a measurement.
{"formula": "Sr4Ca4Mn7TiO24", "space_group": "Cm", "property": "relaxed structure and formation energy", "method": {"name": "r²SCAN+U (U = 1.7 eV on Mn and 1.4 eV on Ti)", "program": "dft", "known_error": "On oxides and halides with a U in our tests, it missed measured formation enthalpies by 0.03 eV per atom and volumes by 1% on average. Its competing phases and elements may have used any of our builds. Put on one zero, their energies agreed within 0.13 meV per atom in nine of ten, but about one magnetic run in fifty ended in another state."}, "notes": ["A learned potential took the relaxation's first steps, and DFT finished it. No distortion of lower symmetry was looked for, except any that an order of spins or orbitals brings, so the crystal may be unstable against one.", "The hull is built from a list of measured and predicted phases of these elements, in the same method. Most of those were relaxed by a learned potential and then loosely by DFT, which in a few left the potential's cell as it was.", "The energies of the metals with a U, and of O₂, F₂ and Cl₂, each have a shift that is fitted to measured formation enthalpies.", "A label such as Sr1 counts that element's sites, in the structure's order.", "The formation energy is relative to fcc Sr (ferromagnetic in r²SCAN, unlike the real metal; the moments lower that metal by about 8 meV per Sr atom), fcc Ca, Mn's fitted energy, Ti's fitted energy and O₂'s fitted energy.", "In our tests on oxides, the gap in r²SCAN with a U missed measured ones by 0.5 eV on average, and was about as often too wide as too narrow.", "r²SCAN+U can choose the wrong magnetic order, or give one to a crystal that really has none."], "caution": "Some of these results are doubtful; see the notes after them.", "structure": {"cell": {"a": 10.749, "b": 10.666, "c": 7.522, "beta": 90.02}, "sites": [["Sr", "2a", 0, 0, 0], ["Sr", "2a", 0.5016, 0, 0.4972], ["Sr", "4b", 0.2523, 0.2518, 0], ["Ca", "2a", 0.0018, 0, 0.4973], ["Ca", "2a", 0.4974, 0, 0.9998], ["Ca", "4b", 0.249, 0.2534, 0.4977], ["Mn", "2a", 0.2514, 0, 0.2506], ["Mn", "2a", 0.7512, 0, 0.251], ["Mn", "2a", 0.7513, 0, 0.7467], ["Mn", "4b", 0.0008, 0.25, 0.2509], ["Mn", "4b", 0.5008, 0.25, 0.7466], ["Ti", "2a", 0.2512, 0, 0.7459], ["O", "2a", 0.2734, 0, 0.4945], ["O", "2a", 0.2294, 0, 0.0032], ["O", "2a", 0.7205, 0, -0.0009], ["O", "2a", 0.781, 0, 0.4987], ["O", "4b", 0.0238, 0.2513, -0.0005], ["O", "4b", 0.1265, 0.1253, 0.2842], ["O", "4b", 0.1242, 0.1271, 0.7182], ["O", "4b", 0.1298, 0.372, 0.7173], ["O", "4b", 0.13, 0.3719, 0.2798], ["O", "4b", 0.38, 0.1222, 0.2208], ["O", "4b", 0.3765, 0.3754, 0.7718], ["O", "4b", 0.3767, 0.3754, 0.2267], ["O", "4b", 0.3812, 0.1245, 0.7728], ["O", "4b", 0.4692, 0.251, 0.4983]], "relaxed_in": "r²SCAN+U (U = 1.7 eV on Mn and 1.4 eV on Ti)", "before_relaxation": {"source": "a calculated one from the Alexandria database", "space_group": "Cm", "cell": {"a": 10.896, "b": 10.896, "c": 7.718, "beta": 90.03}, "sites": [["Sr", "2a", 0, 0, 0], ["Sr", "2a", 0.4983, 0, 0.5002], ["Sr", "4b", 0.2481, 0.2489, 0.0063], ["Ca", "2a", 0.0034, 0, 0.4609], ["Ca", "2a", 0.4952, 0, 0.9612], ["Ca", "4b", 0.2592, 0.259, 0.5046], ["Mn", "2a", 0.2524, 0, 0.2506], ["Mn", "2a", 0.7471, 0, 0.2504], ["Mn", "2a", 0.7525, 0, 0.7499], ["Mn", "4b", 0.0005, 0.2525, 0.252], ["Mn", "4b", 0.4995, 0.252, 0.7482], ["Ti", "2a", 0.2441, 0, 0.7415], ["O", "2a", 0.2241, 0, 0.5005], ["O", "2a", 0.2772, 0, 0.0091], ["O", "2a", 0.7107, 0, 0.0051], ["O", "2a", 0.7871, 0, 0.505], ["O", "4b", 0.0032, 0.2849, 0.0059], ["O", "4b", 0.1204, 0.1222, 0.2291], ["O", "4b", 0.1239, 0.127, 0.7754], ["O", "4b", 0.1266, 0.3723, 0.7144], ["O", "4b", 0.1301, 0.3688, 0.2988], ["O", "4b", 0.3687, 0.1305, 0.2916], ["O", "4b", 0.371, 0.372, 0.7907], ["O", "4b", 0.3746, 0.3764, 0.2229], ["O", "4b", 0.3757, 0.1269, 0.73], ["O", "4b", 0.4882, 0.2848, 0.5044]]}}, "values": {"formation_energy_eV_per_atom": -2.629, "energy_above_hull_meV_per_atom": 38, "band_gap_eV": 1.04, "gap_is_direct": true, "least_direct_gap_eV": 1.04, "density_g_per_cm3": 5.11, "volume_Å3_per_atom": 10.78, "magnetic_order": "ferrimagnetic", "kind_of_order_is_decided_in_this_method": false, "net_moment_μB_per_formula_unit": 3.0, "dimensions_of_bonding": 3, "is_polar": true, "nearest_neighbours_Å": {"Mn–O": 1.85, "Ti–O": 1.91, "Ca–O": 2.37, "Sr–O": 2.45}, "neighbours": {"Sr1, Sr2 and Sr3": "12 O at 2.45 to 3.00 Å [SrO₁₂ cuboctahedron]", "Ca1": "12 O at 2.37 to 2.92 Å [CaO₁₂ cuboctahedron]", "Ca2": "12 O at 2.40 to 2.90 Å [CaO₁₂ cuboctahedron]", "Ca3": "11 O at 2.37 to 2.88 Å [1 more O at 3.01 Å]", "Mn1, Mn2, Mn3, Mn4 and Mn5": "6 O at 1.85 to 1.93 Å [MnO₆ octahedron, angles 86 to 93°]", "Ti": "6 O (1 at 1.91, 4 at 1.94 and 1 at 1.95 Å) [TiO₆ octahedron]", "O1": "1 Mn at 1.85 Å, 1 Ti at 1.91 Å (Mn–O–Ti 165°), 1 Sr at 2.45 Å and 3 Ca (2 at 2.72 and 1 at 2.92 Å)", "O2": "1 Mn at 1.88 Å, 1 Ti at 1.95 Å (Mn–O–Ti 166°), 3 Sr (1 at 2.47 and 2 at 2.70 Å) and 1 Ca at 2.88 Å", "O3": "2 Mn at 1.92 and 1.93 Å (160° apart), 1 Ca at 2.40 Å and 3 Sr (2 at 2.67 and 1 at 3.00 Å)", "O4": "2 Mn at 1.89 Å (161° apart), 3 Ca (1 at 2.37 and 2 at 2.65 Å) and 1 Sr at 3.00 Å", "O5": "2 Mn at 1.91 and 1.92 Å (165° apart), 3 Sr (1 at 2.46, 1 at 2.69 and 1 at 2.92 Å) and 1 Ca at 2.67 Å", "O6": "2 Mn at 1.91 Å (165° apart), 2 Ca at 2.48 and 2.49 Å and 2 Sr at 2.86 and 2.87 Å", "O7": "1 Mn at 1.88 Å, 1 Ti at 1.94 Å (Mn–O–Ti 167°), 2 Ca at 2.52 Å and 2 Sr at 2.85 and 2.86 Å", "O8, O9 and O10": "2 Mn at 1.90 to 1.91 Å (166 to 167° apart), 2 Ca (1 at 2.43 to 2.46 and 1 at 2.88 to 2.90 Å) and 2 Sr at 2.54 to 2.81 Å", "O11 and O12": "2 Mn at 1.90 Å (169° apart), 2 Sr at 2.54 Å and 2 Ca at 2.78 to 2.80 Å", "O13": "1 Mn at 1.87 Å, 1 Ti at 1.94 Å (Mn–O–Ti 168°), 2 Ca at 2.50 and 2.86 Å and 2 Sr at 2.59 and 2.78 Å", "O14": "2 Mn at 1.89 and 1.90 Å (159° apart), 2 Ca at 2.37 and 2.68 Å and 1 Sr at 2.70 Å"}, "shortest_distances_of_other_pairs_Å": {"Ca–Mn": 3.22, "Sr–Mn": 3.25, "Ca–Ti": 3.26, "Sr–Ti": 3.28, "Mn–Ti": 3.72, "Mn–Mn": 3.73, "Sr–Ca": 3.74, "Sr–Sr": 3.75, "Ca–Ca": 3.78}, "lowest_mixture_of_other_formulas": [{"formula": "Ca2Mn3O8", "space_group": "C2/m", "share_of_atoms": 0.325, "formation_energy_eV_per_atom": -2.432, "structure_is_from": "the Materials Project"}, {"formula": "SrMnO3", "space_group": "C222_1", "share_of_atoms": 0.25, "formation_energy_eV_per_atom": -2.551, "structure_is_from": "the Materials Project"}, {"formula": "Sr2MnTiO6", "space_group": "Fm-3m", "share_of_atoms": 0.25, "formation_energy_eV_per_atom": -3.01, "structure_is_from": "the Materials Project"}, {"formula": "Ca2MnO4", "space_group": "I4_1/acd", "share_of_atoms": 0.175, "formation_energy_eV_per_atom": -2.784, "structure_is_from": "the Materials Project"}], "energy_above_that_mixture_meV_per_atom": 38}, "notes_on_the_results": {"notes": ["The crystal's relaxation moved far from the starting structure.", "Through its 12 O, Sr1 shares faces with 4 Sr, 2 Ca, 7 Mn and 1 Ti, and corners with 12 Ca. Through its 12 O, Sr2 shares faces with 6 Ca, 7 Mn and 1 Ti, and corners with 8 Sr and 4 Ca. Through its 12 O, Sr3 shares faces with 2 Sr, 4 Ca, 7 Mn and 1 Ti, and corners with 8 Sr and 4 Ca. Through its 12 O, Ca1 shares faces with 2 Sr, 4 Ca, 7 Mn and 1 Ti, and corners with 12 Sr. Through its 12 O, Ca2 shares faces with 6 Sr, 7 Mn and 1 Ti, and corners with 4 Sr and 8 Ca. Through its 11 O, Ca3 shares faces with 4 Sr, 2 Ca, 5 Mn and 1 Ti, edges with 2 Mn, and corners with 4 Sr and 6 Ca. Through its 6 O, each Mn shares faces with 4 Sr and 3 to 4 Ca, an edge with 0 to 1 Ca, and corners with 4 to 6 Mn (Mn–O–Mn 159 to 169°) and 0 to 2 Ti. Through its 6 O, Ti shares faces with 4 Sr and 4 Ca, and corners with 6 Mn.", "No other structure of this formula was found to lie lower.", "The magnetic order is undecided, since the lowest states are too close to rank with confidence.", "In rougher runs, whose k-points may differ, another magnetic order lies only 1.3 meV per Mn above the one that is given, and has a gap in r²SCAN+U that is about 0.3 eV narrower.", "Occupations of the d shells' natural orbitals, out of 1 for each spin, with U = 1.7 eV on Mn and 1.4 eV on Ti: Mn1, majority 0.99 × 3, 0.46 × 2 and minority 0.33, 0.31, 0.16 × 2, 0.15; Mn2, majority 0.99 × 3, 0.46 × 2 and minority 0.31 × 2, 0.17, 0.16, 0.15; Mn3, majority 0.99 × 3, 0.46 × 2 and minority 0.31 × 2, 0.17, 0.16, 0.15; Mn4, majority 0.99 × 3, 0.46 × 2 and minority 0.31 × 2, 0.16 × 3. Other sites are left out.", "The band gap is direct, at Γ. Both edges of the gap belong to the minority spin. The valence bands are as high at the zone-boundary point k = (0, 0, 0.5), to within 0.01 eV. Here k is in the reciprocal axes of the conventional cell."]}, "run_times": {"relaxation_and_ground_state": ["The learned potential PET-OMat, first guess at the structure, which DFT may not use (40 atoms): 15 s on 4 vCPUs (AMD EPYC).", "r²SCAN+U single point, 92 runs: from 19 s (40 atoms, 45 k-points, spin-polarised, light settings) to 3.5 min (80 atoms, 24 k-points, spin-polarised, light settings) on 16 vCPUs, summing to 2.1 h.", "r²SCAN+U search for the lowest filling of the orbitals (40 atoms, 8 k-points, spin-polarised, light settings): 4.4 min on 4 vCPUs (Intel Xeon).", "r²SCAN+U relaxation, 6 runs (spin-polarised): from 47 s (40 atoms, 24 k-points, 5 steps) to 5.5 min (40 atoms, 45 k-points, 9 steps) on 16 vCPUs, summing to 15 min.", "r²SCAN+U single point with band energies, 2 runs (40 atoms, 96 k-points, spin-polarised): 3.2 min (bands at 44 k-points) and 3.9 min (bands at 17 k-points) on 16 vCPUs (Intel Xeon).", "Together these used 40 vCPU-hours."]}}